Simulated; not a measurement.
{"formula": "MnCoGa2", "space_group": "P4/mmm", "property": "Bader charges", "method": {"name": "r²SCAN, with Bader's analysis of the density", "program": "our DFT code", "known_error": "In our tests on over 100 crystals, our DFT code's and VASP's mean charges of an element differed by 0.01 e in the median, and by about 0.3 e at most, in perchlorates, where our DFT code's match a calculation with all the electrons."}, "notes": ["A Bader charge is not an oxidation state: in a salt it's usually smaller, and in an alloy it also counts how the atoms share the space.", "Our own script averages the atoms' charges, and gives any maximum of the density on a bond between two like atoms of a non-metal or metalloid to those atoms.", "Electrons between the atoms, as in an electride, count as an atom's unless the density has a maximum there.", "The remaining notes are on the crystal's structure and ground state.", "r²SCAN puts the magnetic metals Cr, Fe and Co too low in energy beside many of their compounds, so one that has been made can seem unstable, most of all where that element is among its competing phases.", "r²SCAN can give a metal moments that are too large, or that the real one lacks, and can choose the wrong order."], "caution": "The crystal's structure or ground state is in some doubt; see the notes after the results.", "structure": {"cell": {"a": 3.798, "c": 3.623}, "sites": [["Mn", "1a", 0, 0, 0], ["Co", "1c", 0.5, 0.5, 0], ["Ga", "2e", 0, 0.5, 0.5]], "relaxed_in": "r²SCAN", "starting_structure": "a calculated one from the Alexandria database"}, "values": {"mean_charges_e": {"Mn": 0.44, "Co": -0.21, "Ga": -0.11}, "mean_basin_volumes_Å3": {"Mn": 11.6, "Co": 12.8, "Ga": 13.9}}, "ground_state": {"method": "r²SCAN", "program": "our DFT code", "energy_above_hull_meV_per_atom": 41, "magnetic_order": "antiferromagnetic"}, "notes_on_the_results": {"notes": ["The remaining notes are on the crystal's structure and ground state.", "The crystal's relaxation moved far from the starting structure."]}, "run_times": {"this_property": ["Our DFT code, r²SCAN single point with Bader charges (8 atoms, 810 k-points, spin-polarised): 30 s on 4 vCPUs (AMD EPYC)."]}}